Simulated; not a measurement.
{"formula": "Rb2PuSe3", "space_group": "C2/m", "property": "band gap", "method": {"name": "HSE06, without phonons or spin–orbit coupling", "program": "dft", "known_error": "We have no test on such magnets, and in our tests on four magnetic dioxides of actinides HSE06 missed the measured gap by 0.3 eV on average."}, "notes": ["The least direct gap is taken within one spin.", "Spin–orbit coupling, which is left out, splits a partly filled f shell, and may change this gap markedly.", "Coordinates of k are in the reciprocal axes of the conventional cell.", "The remaining notes are on the crystal's structure and ground state.", "A partly filled 5f shell has several states in r²SCAN, and a calculation can end in one that is up to 0.1 eV per atom above the lowest, with another gap and another ranking of the magnetic orders.", "r²SCAN puts the filled 5f levels of plutonium too high and the empty ones too low, so the real gap may be much wider than r²SCAN's.", "r²SCAN+rVV10 can choose the wrong magnetic order, or give one to a crystal that really has none."], "caution": "The crystal's structure or ground state is in some doubt; see the notes after the results.", "structure": {"cell": {"a": 7.612, "b": 13.293, "c": 8.248, "beta": 108.5}, "sites": [["Rb", "2a", 0, 0, 0], ["Rb", "2d", 0, 0.5, 0.5], ["Rb", "4g", 0, 0.3498, 0], ["Pu", "4h", 0, 0.168, 0.5], ["Se", "4i", 0.1873, 0, 0.6964], ["Se", "8j", 0.2404, 0.191, 0.2964]], "relaxed_in": "r²SCAN+rVV10", "starting_structure": "a calculated one from the Alexandria database"}, "values": {"band_gap_eV": 1.24, "gap_type": "indirect", "valence_top_at": "zone-boundary point k = (0, 1, 0)", "conduction_bottom_at": "zone-boundary point k = (0, 0, 0.5)", "least_direct_gap_eV": 1.33, "least_direct_gap_at": "zone-boundary point k = (0, 0, 0.5)", "band_gap_with_spin_orbit_eV": null}, "ground_state": {"method": "r²SCAN+rVV10", "program": "dft", "energy_above_hull_meV_per_atom": 6, "band_gap_eV": 0.53, "band_gap_with_spin_orbit_eV": 0.4, "magnetic_order": "ferromagnetic", "kind_of_order_is_decided_in_this_method": false}, "notes_on_the_results": {"notes": ["Both edges belong to the majority spin.", "HSE06 with spin–orbit coupling isn't set up here for magnets. The change that the coupling makes in r²SCAN+rVV10 would leave a gap of 1.11 eV, but what it does to this partly filled shell there needn't hold in HSE06.", "The remaining notes are on the crystal's structure and ground state.", "The ground state's moments on plutonium are the spins alone, without the orbital moments that spin–orbit coupling brings. The real moments on plutonium, and their order, may be quite different, or they may vanish.", "The magnetic order is undecided, since the states that were compared may fill their orbitals differently.", "A run with spin–orbit coupling can settle in several states, so it was started both afresh and from the saved density of a run without the coupling. The start from the density gives the values with the coupling, since it ended 9 meV per Pu atom below the fresh start, which had a gap of 0.35 eV. These starts can't rule out a still lower state. Each run that read the density was on the DFT code, and its time includes a repeat of the run that saved it."]}, "run_times": {"this_property": ["HSE06 single point with band energies, 2 runs (12 atoms, 3×3×3 k-mesh, bands at 8 k-points, spin-polarised): 7.6 to 19 min each on 16 vCPUs (AMD EPYC).", "PBEsol+U single point, 3 runs (12 atoms, 8 k-points, spin-polarised): 29 s to 3.4 min each on 4 vCPUs (Intel Xeon), summing to 5.0 min.", "PBEsol+U search for the lowest filling of the orbitals (12 atoms, 8 k-points, spin-polarised, light settings): 6.7 min on 4 vCPUs (AMD EPYC).", "Together these used 7.8 vCPU-hours."]}}